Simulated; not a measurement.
{"formula": "Sb2Se2S", "space_group": "R3m", "property": "piezoelectric response", "method": {"name": "r²SCAN+rVV10, from the Berry phases and stresses of strained cells, the Born charges and the vibrations at Γ, at 0 K, with the response to a field in r²SCAN", "program": "dft", "known_error": "In our tests of r²SCAN on three crystals like wurtzite, d₃₃ was 2 to 20% from the measured one, and a soft crystal's coefficients, or those whose electrons' and atoms' parts largely cancel, can be much further off."}, "notes": ["The coefficients are the independent ones of one domain, in Voigt's notation, with x along a and y in the plane of a and b. e is for a held strain, and d for a free crystal.", "The values leave out spin–orbit coupling.", "The remaining notes are on the crystal's structure and ground state.", "Without spin–orbit coupling, a narrow gap in r²SCAN+rVV10 of a compound of Sb, Te, Hg or Tl can be too wide as well as too narrow.", "With spin–orbit coupling a gap in r²SCAN+rVV10 is usually too narrow, so it needn't be nearer the real one than the gap without."], "caution": "Some of these results are doubtful; see the notes after them.", "values": {"largest_longitudinal_e_C_per_m2": 1.71, "largest_longitudinal_d_pC_per_N": 42.1, "largest_shear_d_pC_per_N": 81.6, "size_of_hydrostatic_d_pC_per_N": 7.8, "largest_longitudinal_g_mV_m_per_N": 64.7, "largest_thickness_coupling_k2_percent": 1.9, "largest_shear_thickness_coupling_k2_percent": 3.1, "largest_clamped_film_e31f_C_per_m2": 2.5, "largest_harvesting_figure_GPa": 2.9, "e_C_per_m2": {"e15": -0.25, "e22": 1.67, "e31": -0.11, "e33": -0.31}, "d_pC_per_N": {"d15": -45.6, "d22": 33.9, "d31": 0.5, "d33": -8.8}, "elastic_constants_GPa": {"C11": 92.0, "C12": 30.2, "C13": 19.2, "C33": 37.5, "C44": 19.0, "C14": -9.1}}, "structure": {"cell": {"a": 3.983, "c": 28.615}, "sites": [["Sb", "3a", 0, 0, 0], ["Sb", "3a", 0, 0, 0.2004], ["Se", "3a", 0, 0, 0.388], ["Se", "3a", 0, 0, 0.5997], ["S", "3a", 0, 0, 0.8189]], "relaxed_in": "r²SCAN+rVV10", "starting_structure": "a calculated one from the Alexandria database"}, "ground_state": {"method": "r²SCAN+rVV10", "program": "dft", "energy_above_hull_meV_per_atom": 47, "magnetic_order": "none"}, "notes_on_the_results": {"notes": ["The longitudinal e is largest in size along (x, y, z) = (0.00, −0.99, 0.12), at −1.71 C/m². Of that, −0.16 comes from the electrons with the atoms held, and −1.55 from the atoms' shifts, to which the vibration at 48 cm⁻¹ (79% Sb and 21% Se, by kinetic energy) gives −1.58.", "A plate's most nearly longitudinal thickness vibration has a coupling k² of up to 1.9%, with the plate's normal along c. Along it, the static permittivity with the cell held is 15.1, and the stiffness against stretching is 38 GPa. A shear thickness vibration's k² is up to 3.1%, with the normal along a. Its motion is along (x, y, z) = (0.00, 0.45, 0.89), with an e of 0.97 C/m² in size and a stiffness at zero field of 14.0 GPa. The static permittivity along that normal is 236.", "In a film that its substrate holds in the plane, the transverse coefficient e₃₁,f, which is the charge on its faces for a stretch in the plane, is up to 2.50 C/m² in size, with the film's normal along (x, y, z) = (0.00, 1.00, 0.02). With that normal, e₃₁,f is −2.50 C/m² for a stretch along (x, y, z) = (1.00, 0.00, 0.00), against −0.38 for one across that. Of the −2.50, −0.23 comes from the electrons with the atoms held, and −2.27 from the atoms' shifts, to which the vibration at 48 cm⁻¹ (79% Sb and 21% Se, by kinetic energy) gives −1.46. The harvesting figure e₃₁,f²/ε is up to 2.9 GPa, with the normal along (x, y, z) = (0.00, 1.00, 0.03), where the film's relative permittivity is 241.", "In size, the largest longitudinal d is 42.1 pC/N, along (x, y, z) = (0.00, −0.94, 0.34). The largest voltage coefficient g of a plate with electrodes on its faces, which is d over the free crystal's permittivity, both along its normal, is 64.7 mV m/N, along c. The largest shear coefficient of any cut is 81.6 pC/N in size, with the field along a, and the shear in a plane that contains the field. The hydrostatic coefficient, which is the polarisation that an equal pressure on all sides gives, is 7.8 pC/N in size. For a field along the polar axis, in whichever sense gives the larger result, the least of the three principal strain coefficients is −0.5 pC/N. That is no further from zero than its error of 0.8 pC/N, so its sign isn't settled.", "The remaining notes are on the crystal's structure and ground state.", "Another structure of this formula, one from OQMD in space group R-3m, lies 23 meV per atom below the crystal."]}, "run_times": {"this_property": ["r²SCAN+rVV10 finite-difference Γ-point phonons with their ground state, 2 runs (5 atoms): 59 s (392 k-points) and 1.7 min (1,350 k-points) on 16 vCPUs (AMD EPYC).", "r²SCAN DFPT permittivity and Born charges with their ground state (5 atoms, 392 k-points, 2,646-point k-mesh for the density and further k-points of its own for the field's response): 70 s on 16 vCPUs (AMD EPYC).", "r²SCAN+rVV10 single point with Berry-phase polarisation, 5 runs (5 atoms, 12×12×12 k-mesh): 31 to 60 s each on 16 vCPUs (AMD EPYC), summing to 4.0 min.", "Together these used 2.1 vCPU-hours."]}}